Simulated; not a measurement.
{"formula": "Cu2FeGeS4", "space_group": "I-42m", "property": "vacancy", "of": {"defect": "Cu vacancy", "charge": 0}, "method": {"name": "r²SCAN supercell, relaxed in a fixed cell", "program": "dft", "known_error": "In 25 pure metals the vacancy's energy was 0.3 eV from the measured one on average and up to 1.1 eV off, and five vacancies other than O's in compounds with a gap were 0.2 to 1.1 eV too low; no alloy or metallic compound was checked, and of magnetic compounds only two oxides, whose O vacancies were 0.3 and 0.9 eV too high."}, "notes": ["It is in an antiferromagnetic supercell of 64 atoms that repeats every 10.6 Å.", "In the compound the chemical potential of Cu is at most its element's, and wherever it is lower, the vacancy costs less by as much.", "This functional tends to spread holes that may really be localised, with a distortion and a deep level, and no starting structure was made to localise a single one.", "Only the neutral defect was calculated, though in a crystal with a gap a charged one may cost less.", "The remaining notes are on the crystal's structure and ground state.", "r²SCAN can choose the wrong magnetic order, or give one to a crystal that really has none."], "caution": "Some of these results are doubtful; see the notes after them.", "values": {"formation_energy_with_its_atom_put_in_its_element_eV": 0.72, "the_same_with_no_atom_moved_eV": 0.85, "element_as": "fcc Cu (space group Fm-3m)", "change_of_net_moment_muB": null}, "structure": {"cell": {"a": 5.313, "c": 10.437}, "sites": [["Cu", "4d", 0, 0.5, 0.25], ["Fe", "2a", 0, 0, 0], ["Ge", "2b", 0, 0, 0.5], ["S", "8i", 0.2452, 0.2452, 0.3741]], "relaxed_in": "r²SCAN", "starting_structure": "a measured one from the Crystallography Open Database"}, "ground_state": {"method": "r²SCAN", "program": "dft", "energy_above_hull_meV_per_atom": 0, "magnetic_order": "antiferromagnetic"}, "notes_on_the_results": {"notes": ["Relaxing moves the nearest atoms: 4 S by 0.06 Å inwards.", "It has a net moment of 0.25 μB. This cell's electrons don't divide between the spins in whole numbers, as a lone defect's would, so its moment is unsure. The crystal's gap in r²SCAN is 0.78 eV, and the vacancy leaves 1.0 holes in the valence band or near it. Electrons or holes crowd the band of so small a cell, and an estimate of that, 0.07 eV, has been taken off the energy.", "A learned potential (PET-OMat) gave DFT its first guess, and found no other low minimum by pushing the atoms around this vacancy.", "The remaining notes are on the crystal's structure and ground state.", "Without a U, the gap in r²SCAN of a compound with moments on an open d shell can be several times too narrow."]}, "run_times": {"this_property": ["The learned potential PET-OMat, relaxations of a supercell with a vacancy (63 atoms, 1 defect position): 29 s on 16 vCPUs (Intel Xeon).", "r²SCAN relaxation in a fixed cell, 2 runs (3×3×3 k-mesh, spin-polarised, 4 steps): 2.9 min (64 atoms) and 3.0 min (63 atoms) on 16 vCPUs (AMD EPYC).", "r²SCAN single point, 5 runs (spin-polarised): from 13 s (16 atoms, 108 k-points) to 3.6 min (63 atoms, 3×3×3 k-mesh) on 16 vCPUs (AMD EPYC), summing to 9.5 min.", "Together these used 4.2 vCPU-hours.", "Its runs, timed or not, include those on the perfect crystal, but not any shared ones behind its element's energy."]}}